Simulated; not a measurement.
{"formula": "V2N", "space_group": "P-31m", "property": "dilute substitutional solute", "of": {"solute": "Si"}, "method": {"name": "r²SCAN supercell, relaxed in a fixed cell and corrected for its strain", "program": "dft", "known_error": "In pure non-magnetic metals, plain r²SCAN missed 22 measured heats of solution by 0.13 eV on average and up to 0.5, 32 changes of volume by 0.6 Å³ and up to 3.8, with transition metals' the worst, and 18 bindings with a vacancy by 0.07 eV and up to 0.2, and all three heats at saturation were 0.3 to 0.7 eV too high; no compound was checked."}, "notes": ["One atom of Si took the place of one of V or N in a supercell of 72 atoms that repeats every 9.7 Å, and the atoms were relaxed in the fixed cell. Each of three unlike sites was calculated.", "An element's sites are numbered in the order in which the structure lists them."], "values": {"replaces": "V", "heat_of_solution_from_its_element_eV": 2.15, "chemical_potential_of_the_replaced_atom_for_that_heat_from_its_element_eV": -0.57, "heat_of_solution_at_saturation_eV": 2.97, "change_of_volume_Å3_per_solute_atom": -0.4}, "structure": {"cell": {"a": 4.874, "c": 4.519}, "sites": [["V", "6k", 0.3371, 0, 0.2455], ["N", "1a", 0, 0, 0], ["N", "2d", "1/3", "2/3", 0.5]], "relaxed_in": "r²SCAN", "starting_structure": "a calculated one from the Materials Project"}, "ground_state": {"method": "r²SCAN", "program": "dft", "energy_above_hull_meV_per_atom": 0, "magnetic_order": "none"}, "notes_on_the_results": {"notes": ["Its heat of solution on V is 2.15 eV, counted from Si (space group Fd-3m). That is for the growth of the host that favours the solute most, with a chemical potential, counted from the element at 0 K, of −0.57 eV for V, in equilibrium with solid VN from the Materials Project. The heat would be 2.34 eV on N2 and 2.60 eV on N1, in the growth that favours each. So those differences needn't be site preferences. The Si prefers the site of V to that of N2 by 1.26 eV where the host is grown poorest in V, and the site of N2 to that of V by 0.35 eV where it is poorest in N. At saturation the heat on V is 2.97 eV, with chemical potentials, counted from the elements at 0 K, of −0.82 eV for Si and −0.57 eV for V, in equilibrium with solid VN from the Materials Project and solid V₁₀Si₆N (structure by analogy). That heat depends on how stable solid V₁₀Si₆N really is, for which only a predicted structure was used. The higher the heat at saturation, the less dissolves.", "With the Si on V, relaxing moves the nearest atoms: 3 N by 0.01 to 0.12 Å outwards. The Si ends 0.08 Å off the site, and as nearest neighbours has 3 N at 2.05 Å. By the cell's stress and the host's bulk modulus, each atom of Si would shrink the crystal by 0.4 Å³, or 3% of a mean atom's volume. This state has no moments, and no run started with one on the solute.", "On N2 the Si would change the volume by +13.0 Å³, and has 6 V at 2.23 Å. On N1 it would change the volume by +15.0 Å³, and has 6 V at 2.20 Å.", "No site between the atoms was calculated. Each cell was relaxed again after the Si had been pushed 0.3 Å off its place, so that no symmetry could hold it. That gained no more than 0.02 eV. A lower form may still have been missed. Zero-point motion and the entropy of vibrations are left out."]}, "run_times": {"this_property": ["Choice of a supercell: 2 s on 16 vCPUs (AMD EPYC).", "r²SCAN single point, 3 runs (9 atoms, 1,536 k-points): 48 to 49 s each on 4 vCPUs (Intel Xeon), summing to 2.4 min.", "r²SCAN single point, 6 runs (72 atoms): from 60 s (3×3×3 k-mesh, spin-polarised) to 6.9 min (192 k-points) on 16 vCPUs, summing to 19 min.", "r²SCAN relaxation in a fixed cell, 9 runs (72 atoms, 3×3×3 k-mesh): from 48 s (4 steps) to 2.0 min (7 steps) on 16 vCPUs, summing to 10 min.", "Together these used 8.0 vCPU-hours.", "Its runs, timed or not, include those on the perfect crystal, but not any shared ones behind its elements' energies and its competing phases."]}}